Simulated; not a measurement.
{"formula": "Bi2Te3", "space_group": "R-3m", "property": "an insulator's band gap by Slater's half-occupation idea, a semilocal stand-in for GW", "method": {"name": "the DFT-1/2 method, starting from the crystal as relaxed in r²SCAN+rVV10", "program": "VASP 6.6.1; Quantum ESPRESSO 7.5 for the free atoms' tabulated potentials", "run_in": "PBEsol-1/2", "in_general": "Ferreira, Marques and Teles's method (2008) adds to PBEsol the change in an atom's potential on losing half an electron, cut off to give the widest gap. It is self-consistent, without spin–orbit coupling. Against Tran and Blaha's measured gaps (2017), ours average 0.3 eV too wide for 32 semiconductors (at worst 1.0), and too narrow for five wide-gap oxides (0.5), seven wide-gap halides (1.0), and copper(I) oxide and halides (0.9). Quantum ESPRESSO's atomic code gives that change in the potential, and VASP the levels. Our own scripts trim the change, add it to the PAW data, choose the shells and radii, and find the band edges.", "caveats": ["Its base functional and its rule for d shells were kept here partly because the alternatives overshot measured gaps further, and this crystal may have been among those compared."]}, "notes": ["In plain PBEsol, the valence top's projection on the atoms' orbitals is 74% Te p and 19% Bi s. Half an electron was taken from Te 5p."], "structure": {"cell": {"a": 4.393, "c": 31.47}, "sites": [["Bi", "6c", 0, 0, 0.3982], ["Te", "3a", 0, 0, 0], ["Te", "6c", 0, 0, 0.2141]], "relaxed_in": "r²SCAN+rVV10", "starting_structure": "a measured one from the Crystallography Open Database"}, "values": {"band_gap_in_PBEsol-1/2_in_eV": 1.24, "excess_of_the_least_direct_gap_over_the_band_gap_in_PBEsol-1/2_in_eV": 0}, "notes_on_the_results": {"notes": ["Band gap in PBEsol-1/2, by VASP, on the structure that r²SCAN+rVV10 gave: 1.24 eV, direct, at Γ.", "The radius was scanned on a coarser k-mesh, where plain PBEsol gives a gap of 0.40 eV. With Te 5p's potential cut off at 1.81, 2.12 and 2.47 Å, the gap is 1.07, 1.24 and 1.10 eV, so 2.13 Å was taken, at the peak of a curve through those.", "With the correction, the projection is 76% Te p and 18% Bi s at the valence top, and 70% Bi p and 23% Te s at the conduction bottom. The tin and lead chalcogenides that we tested have such a top too, and their gaps came out too wide by about 0.6 eV or more, partly for want of spin–orbit coupling.", "Band gap in r²SCAN+rVV10 itself, by our DFT code in the ground state: 0.70 eV, direct, at Γ."], "on_the_method": {"caveats": ["With the correction, the projection is 76% Te p and 18% Bi s at the valence top, and 70% Bi p and 23% Te s at the conduction bottom. The tin and lead chalcogenides that we tested have such a top too, and their gaps came out too wide by about 0.6 eV or more, partly for want of spin–orbit coupling."]}}, "run_times": {"this_calculation": ["VASP, PBEsol-1/2 ground state and band-edge search, with the coarser runs that choose the correction (5 atoms, 121 k-points): 95 s on 16 vCPUs (AMD EPYC)."]}}